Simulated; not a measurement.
{"formula": "AlNb3(AsO4)6", "space_group": "R3", "property": "dielectric response", "method": {"name": "r²SCAN perturbation theory, at 0 K", "program": "dft", "known_error": "In our tests against measurements, in r²SCAN, electronic permittivities under 5, in transition metals' compounds, were typically 10% off (4 crystals), and static ones under 20 were 4% off (85, mostly measured at room temperature)."}, "notes": ["The indices and the reflectance, at normal incidence, hold well below the gap and above the vibrations, and the polarisability is by Clausius and Mossotti's relation. A single permittivity is a mean over directions, and the single index and the reflectance follow from the mean electronic permittivity. The principal indices are listed lowest first, and the birefringence is their spread.", "Tensors have x along a and y in the plane of a and b, and a Born tensor is that of the atom at its site's listed position, with a row for each direction of the field. An element's sites are numbered in the structure's order.", "The listed frequencies are harmonic, at Γ and transverse, with each degenerate set given once. Stability away from Γ wasn't calculated.", "The static permittivity is for a cell that keeps its shape, so it leaves out any part from a piezoelectric strain.", "The remaining notes are on the crystal's structure and ground state.", "In a wide-gap oxide of Ti, V, Nb, Ta, Mo or W, the gap in r²SCAN is typically 0 to 15% below the measured edge of absorption, by our tests."], "values": {"static_permittivity": 12.1, "electronic_permittivity": 3.39, "ionic_permittivity": 8.73, "refractive_index": 1.84, "principal_refractive_indices": [1.823, 1.849, 1.849], "birefringence": 0.026, "reflectance_below_the_gap": 0.088, "electronic_polarisability_Å3_per_formula_unit": 53.8, "static_permittivity_tensor": [[12.0, 0, 0], [0, 12.0, 0], [0, 0, 12.3]], "electronic_permittivity_tensor": [[3.42, 0, 0], [0, 3.42, 0], [0, 0, 3.32]], "born_charges_e": [{"site": "Al", "mean": 3.83, "tensor": [[3.83, 0.75, 0], [-0.75, 3.83, 0], [0, 0, 3.81]]}, {"site": "Nb1", "mean": 7.26, "tensor": [[7.4, 0.54, 0], [-0.54, 7.4, 0], [0, 0, 6.99]]}, {"site": "Nb2", "mean": 6.96, "tensor": [[6.97, -0.05, 0], [0.05, 6.97, 0], [0, 0, 6.95]]}, {"site": "Nb3", "mean": 7.21, "tensor": [[7.11, 1.04, 0], [-1.04, 7.11, 0], [0, 0, 7.41]]}, {"site": "As1", "mean": 4.5, "tensor": [[4.84, -0.48, 0.14], [0.16, 4.66, 1.09], [1.4, 0.86, 4.0]]}, {"site": "As2", "mean": 4.4, "tensor": [[4.48, -1.3, 0.35], [-0.42, 4.27, 0.4], [1.05, -0.11, 4.46]]}, {"site": "O1", "mean": -2.14, "tensor": [[-1.52, 1.09, 0.93], [0.69, -2.34, -1.35], [0.57, -1.41, -2.57]]}, {"site": "O2", "mean": -2.5, "tensor": [[-2.49, 1.55, -0.98], [1.77, -3.11, 1.17], [-1.33, 1.67, -1.89]]}, {"site": "O3", "mean": -1.68, "tensor": [[-1.48, 0.2, -0.29], [0.25, -1.74, 0.35], [-0.42, 0.48, -1.81]]}, {"site": "O4", "mean": -2.46, "tensor": [[-2.37, -1.95, 1.01], [-1.39, -3.15, 1.2], [0.92, 1.52, -1.85]]}, {"site": "O5", "mean": -2.37, "tensor": [[-4.11, 0.41, -1.59], [0.35, -1.12, 0.11], [-1.74, 0.07, -1.87]]}, {"site": "O6", "mean": -2.25, "tensor": [[-3.02, -0.02, -2.06], [-0.18, -1.1, -0.09], [-1.45, 0.17, -2.65]]}, {"site": "O7", "mean": -2.2, "tensor": [[-1.37, -0.59, -0.53], [-0.75, -2.52, -1.4], [-0.82, -1.55, -2.72]]}, {"site": "O8", "mean": -1.73, "tensor": [[-2.4, -0.3, 0.71], [-0.37, -1.3, 0.18], [0.74, 0.06, -1.5]]}], "infrared_active_frequencies_cm-1": [53, 96, 105, 115, 119, 122, 122, 132, 135, 140, 147, 152, 188, 200, 214, 220, 224, 231, 231, 243, 253, 266, 268, 279, 283, 295, 296, 300, 312, 318, 326, 348, 354, 360, 380, 381, 388, 389, 403, 405, 415, 427, 432, 445, 457, 462, 469, 485, 518, 526, 756, 758, 776, 785, 795, 815, 892, 913, 919, 959, 963, 964, 988, 1015, 1038, 1050], "permittivity_that_each_adds": [0.01, 0.03, 0.0, 0.0, 0.05, 0.18, 0.07, 0.0, 0.18, 0.4, 0.0, 0.19, 0.03, 0.0, 0.19, 0.06, 0.89, 0.28, 0.07, 1.08, 0.13, 0.33, 0.05, 0.09, 0.84, 0.0, 0.36, 0.29, 0.16, 0.05, 0.21, 0.09, 0.0, 0.04, 0.14, 0.01, 0.01, 0.01, 0.11, 0.08, 0.06, 0.0, 0.26, 0.1, 0.0, 0.07, 0.02, 0.0, 0.06, 0.0, 0.36, 0.54, 0.28, 0.01, 0.0, 0.05, 0.01, 0.07, 0.1, 0.0, 0.0, 0.0, 0.0, 0.0, 0.0, 0.0], "other_optical_frequencies_cm-1": [], "highest_polar_longitudinal_frequency_cm-1": 1050}, "structure": {"cell": {"a": 8.75, "c": 23.016}, "sites": [["Al", "3a", 0, 0, 0.0011], ["Nb", "3a", 0, 0, 0.2171], ["Nb", "3a", 0, 0, 0.4968], ["Nb", "3a", 0, 0, 0.7113], ["As", "9b", 0.0091, 0.735, 0.1013], ["As", "9b", 0.0161, 0.2951, 0.6078], ["O", "9b", 0.0208, 0.1943, 0.5457], ["O", "9b", 0.0692, 0.8537, 0.7556], ["O", "9b", 0.0882, 0.8837, 0.0491], ["O", "9b", 0.1579, 0.4773, 0.9317], ["O", "9b", 0.1548, 0.6665, 0.1128], ["O", "9b", 0.1608, 0.6834, 0.8323], ["O", "9b", 0.196, 0.4608, 0.3264], ["O", "9b", 0.2035, 0.0834, 0.9541]], "relaxed_in": "r²SCAN", "starting_structure": "a guess, made by putting other elements into another crystal's structure, and relaxing or resizing it with learned potentials"}, "ground_state": {"method": "r²SCAN", "program": "dft", "energy_above_hull_meV_per_atom": 0, "magnetic_order": "none"}, "notes_on_the_results": {"notes": ["Of the 8.73 that the ions add to the mean permittivity, 1.08 comes from the vibration at 243 cm⁻¹ (kinetic energy 78% O and 15% Nb), 0.89 from that at 224 cm⁻¹ (63% O and 31% Nb) and 0.84 from that at 283 cm⁻¹ (76% O and 13% As). The lowest vibration that adds 0.1 or more is at 122 cm⁻¹ (44% Nb, 39% As and 16% O), and adds 0.18. The polar vibrations' mean frequency, weighted by what each adds and taken over inverse squares, is 245 cm⁻¹. That leaves out those under 122 cm⁻¹, which together add only 0.10.", "The lowest optical vibration's kinetic energy is 80% O and 18% As, and the highest one's 90% O."]}, "run_times": {"this_property": ["r²SCAN DFPT Γ-point phonons, permittivity and Born charges with their ground state (34 atoms, 25 k-points, further k-points of its own for the field's response): 65 s on 16 vCPUs (AMD EPYC)."]}}